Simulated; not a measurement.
{"series": "Ions by the loss of Me from SiMe₄₋ₙ(NH2)ₙ, in the gas", "what_changes": "the number of Me ligands that NH2 replaces, n", "about": "These values are gathered from the members' own records, and the series may have further members that aren't given here. A pair of members is compared in the methods that have both. The methods disagree on it if two put it in opposite orders, each by more than any stated margin, and it's otherwise too close to tell if one is within that margin. Signs are counted likewise. A percentage is null where the mean size is within the margin. Agreement between methods doesn't show that they're right.", "quantities": [{"quantity": "the threshold at 0 K of dissociative attachment, with the electron on what is lost, in eV", "methods_and_checks": ["A threshold is the least energy that an electron has to bring for the parts at rest, with no barrier or resonance calculated, and a negative one means that the step gives out energy. Single points in PySCF, in a triple-zeta basis with diffuse functions (quadruple zeta for CCSD(T)), on ωB97X-D3(BJ) structures, with a shared spin–orbit shift and, unless the value is vertical, zero-point energy. A member may never have been made. Each ion has the lowest form that any start reached. Other isomers weren't searched for, and may lie lower. Thresholds of attachment aren't checked against measurements."], "members": [{"member": "e⁻ + SiMe4 → SiMe3 + CH3⁻", "ωB97M-V": 3.97, "PBE0-D3(BJ)": 3.86, "r²SCAN-D4": 3.75, "B2GP-PLYP-D3(BJ)": 3.9, "CCSD(T)": 3.88}, {"member": "e⁻ + SiMe3(NH2) → SiMe2(NH2) + CH3⁻", "ωB97M-V": 3.92, "PBE0-D3(BJ)": 3.81, "r²SCAN-D4": 3.69, "B2GP-PLYP-D3(BJ)": 3.84, "CCSD(T)": 3.84}, {"member": "e⁻ + SiMe2(NH2)2 → SiMe(NH2)2 + CH3⁻", "ωB97M-V": 3.98, "PBE0-D3(BJ)": 3.87, "r²SCAN-D4": 3.76, "B2GP-PLYP-D3(BJ)": 3.92, "CCSD(T)": 3.91}, {"member": "e⁻ + SiMe(NH2)3 → Si(NH2)3 + CH3⁻", "ωB97M-V": 4.04, "PBE0-D3(BJ)": 3.92, "r²SCAN-D4": 3.8, "B2GP-PLYP-D3(BJ)": 3.98, "CCSD(T)": 3.98}], "agreement": {"margin": 0.05, "all methods": {"on_each_member's_sign": {"agree": 4, "disagree": 0}, "on_each_pair's_order": {"agree": 2, "disagree": 0, "too_close_to_tell": 4}}, "PBE0-D3(BJ) against ωB97M-V": {"on_each_member's_sign": {"agree": 4, "disagree": 0}, "on_each_pair's_order": {"agree": 3, "disagree": 0, "too_close_to_tell": 3}, "mean_difference": -0.113, "mean_absolute_difference_as_percent_of_the_mean_size": 2.8, "mean_absolute_difference_in_changes_between_members_as_percent_of_their_mean_size": 8.1}, "r²SCAN-D4 against ωB97M-V": {"on_each_member's_sign": {"agree": 4, "disagree": 0}, "on_each_pair's_order": {"agree": 2, "disagree": 0, "too_close_to_tell": 4}, "mean_difference": -0.228, "mean_absolute_difference_as_percent_of_the_mean_size": 5.7, "mean_absolute_difference_in_changes_between_members_as_percent_of_their_mean_size": 18.9}, "B2GP-PLYP-D3(BJ) against ωB97M-V": {"on_each_member's_sign": {"agree": 4, "disagree": 0}, "on_each_pair's_order": {"agree": 4, "disagree": 0, "too_close_to_tell": 2}, "mean_difference": -0.0675, "mean_absolute_difference_as_percent_of_the_mean_size": 1.7, "mean_absolute_difference_in_changes_between_members_as_percent_of_their_mean_size": 18.9}, "CCSD(T) against ωB97M-V": {"on_each_member's_sign": {"agree": 4, "disagree": 0}, "on_each_pair's_order": {"agree": 4, "disagree": 0, "too_close_to_tell": 2}, "mean_difference": -0.075, "mean_absolute_difference_as_percent_of_the_mean_size": 1.9, "mean_absolute_difference_in_changes_between_members_as_percent_of_their_mean_size": 27.0}}}, {"quantity": "the threshold at 0 K of dissociative ionisation, in eV", "methods_and_checks": ["A threshold is the least energy that an electron has to bring for the parts at rest, with no barrier or resonance calculated, and a negative one means that the step gives out energy. Single points in PySCF, in a triple-zeta basis with diffuse functions (quadruple zeta for CCSD(T)), on ωB97X-D3(BJ) structures, with a shared spin–orbit shift and, unless the value is vertical, zero-point energy. A member may never have been made. Each ion has the lowest form that any start reached. Other isomers weren't searched for, and may lie lower. The check that follows covers only the members that are marked as within it. On 16 measured thresholds of dissociative ionisation (of halomethanes, three hydrides and three carbonyls), ωB97M-V is off by a mean of 0.25 eV (2.1%), which passes the limit of 3% that was set beforehand, as do its trends."], "members": [{"member": "e⁻ + SiMe4 → SiMe3⁺ + CH3 + 2 e⁻", "ωB97M-V": 10.07, "PBE0-D3(BJ)": 10.03, "r²SCAN-D4": 9.92, "B2GP-PLYP-D3(BJ)": 10.01, "CCSD(T)": 10.19}, {"member": "e⁻ + SiMe3(NH2) → SiMe2(NH2)⁺ + CH3 + 2 e⁻", "ωB97M-V": 9.51, "PBE0-D3(BJ)": 9.47, "r²SCAN-D4": 9.34, "B2GP-PLYP-D3(BJ)": 9.43, "CCSD(T)": 9.6}, {"member": "e⁻ + SiMe2(NH2)2 → SiMe(NH2)2⁺ + CH3 + 2 e⁻", "ωB97M-V": 9.32, "PBE0-D3(BJ)": 9.27, "r²SCAN-D4": 9.14, "B2GP-PLYP-D3(BJ)": 9.24, "CCSD(T)": 9.39}, {"member": "e⁻ + SiMe(NH2)3 → Si(NH2)3⁺ + CH3 + 2 e⁻", "ωB97M-V": 9.32, "PBE0-D3(BJ)": 9.27, "r²SCAN-D4": 9.13, "B2GP-PLYP-D3(BJ)": 9.23, "CCSD(T)": 9.37}], "agreement": {"margin": 0.05, "all methods": {"on_each_member's_sign": {"agree": 4, "disagree": 0}, "on_each_pair's_order": {"agree": 5, "disagree": 0, "too_close_to_tell": 1}}, "PBE0-D3(BJ) against ωB97M-V": {"on_each_member's_sign": {"agree": 4, "disagree": 0}, "on_each_pair's_order": {"agree": 5, "disagree": 0, "too_close_to_tell": 1}, "mean_difference": -0.045, "mean_absolute_difference_as_percent_of_the_mean_size": 0.5, "mean_absolute_difference_in_changes_between_members_as_percent_of_their_mean_size": 1.6}, "r²SCAN-D4 against ωB97M-V": {"on_each_member's_sign": {"agree": 4, "disagree": 0}, "on_each_pair's_order": {"agree": 5, "disagree": 0, "too_close_to_tell": 1}, "mean_difference": -0.172, "mean_absolute_difference_as_percent_of_the_mean_size": 1.8, "mean_absolute_difference_in_changes_between_members_as_percent_of_their_mean_size": 5.3}, "B2GP-PLYP-D3(BJ) against ωB97M-V": {"on_each_member's_sign": {"agree": 4, "disagree": 0}, "on_each_pair's_order": {"agree": 5, "disagree": 0, "too_close_to_tell": 1}, "mean_difference": -0.0775, "mean_absolute_difference_as_percent_of_the_mean_size": 0.8, "mean_absolute_difference_in_changes_between_members_as_percent_of_their_mean_size": 3.7}, "CCSD(T) against ωB97M-V": {"on_each_member's_sign": {"agree": 4, "disagree": 0}, "on_each_pair's_order": {"agree": 5, "disagree": 0, "too_close_to_tell": 1}, "mean_difference": 0.0825, "mean_absolute_difference_as_percent_of_the_mean_size": 0.9, "mean_absolute_difference_in_changes_between_members_as_percent_of_their_mean_size": 9.4}}}, {"quantity": "the threshold at 0 K of dissociative attachment, with the electron on what remains, in eV", "methods_and_checks": ["A threshold is the least energy that an electron has to bring for the parts at rest, with no barrier or resonance calculated, and a negative one means that the step gives out energy. Single points in PySCF, in a triple-zeta basis with diffuse functions (quadruple zeta for CCSD(T)), on ωB97X-D3(BJ) structures, with a shared spin–orbit shift and, unless the value is vertical, zero-point energy. A member may never have been made. Each ion has the lowest form that any start reached. Other isomers weren't searched for, and may lie lower. Thresholds of attachment aren't checked against measurements."], "members": [{"member": "e⁻ + SiMe4 → SiMe3⁻ + CH3", "ωB97M-V": 3.1, "PBE0-D3(BJ)": 3.07, "r²SCAN-D4": 2.94, "B2GP-PLYP-D3(BJ)": 3.08, "CCSD(T)": 3.02}, {"member": "e⁻ + SiMe3(NH2) → SiMe2(NH2)⁻ + CH3", "ωB97M-V": 3.14, "PBE0-D3(BJ)": 3.11, "r²SCAN-D4": 2.99, "B2GP-PLYP-D3(BJ)": 3.12, "CCSD(T)": 3.07}, {"member": "e⁻ + SiMe2(NH2)2 → SiMe(NH2)2⁻ + CH3", "ωB97M-V": 3.21, "PBE0-D3(BJ)": 3.18, "r²SCAN-D4": 3.06, "B2GP-PLYP-D3(BJ)": 3.2, "CCSD(T)": 3.15}, {"member": "e⁻ + SiMe(NH2)3 → Si(NH2)3⁻ + CH3", "ωB97M-V": 3.28, "PBE0-D3(BJ)": 3.25, "r²SCAN-D4": 3.12, "B2GP-PLYP-D3(BJ)": 3.26, "CCSD(T)": 3.22}], "agreement": {"margin": 0.05, "all methods": {"on_each_member's_sign": {"agree": 4, "disagree": 0}, "on_each_pair's_order": {"agree": 5, "disagree": 0, "too_close_to_tell": 1}}, "PBE0-D3(BJ) against ωB97M-V": {"on_each_member's_sign": {"agree": 4, "disagree": 0}, "on_each_pair's_order": {"agree": 5, "disagree": 0, "too_close_to_tell": 1}, "mean_difference": -0.03, "mean_absolute_difference_as_percent_of_the_mean_size": 0.9, "mean_absolute_difference_in_changes_between_members_as_percent_of_their_mean_size": 0.0}, "r²SCAN-D4 against ωB97M-V": {"on_each_member's_sign": {"agree": 4, "disagree": 0}, "on_each_pair's_order": {"agree": 5, "disagree": 0, "too_close_to_tell": 1}, "mean_difference": -0.155, "mean_absolute_difference_as_percent_of_the_mean_size": 4.9, "mean_absolute_difference_in_changes_between_members_as_percent_of_their_mean_size": 6.6}, "B2GP-PLYP-D3(BJ) against ωB97M-V": {"on_each_member's_sign": {"agree": 4, "disagree": 0}, "on_each_pair's_order": {"agree": 5, "disagree": 0, "too_close_to_tell": 1}, "mean_difference": -0.0175, "mean_absolute_difference_as_percent_of_the_mean_size": 0.5, "mean_absolute_difference_in_changes_between_members_as_percent_of_their_mean_size": 4.9}, "CCSD(T) against ωB97M-V": {"on_each_member's_sign": {"agree": 4, "disagree": 0}, "on_each_pair's_order": {"agree": 5, "disagree": 0, "too_close_to_tell": 1}, "mean_difference": -0.0675, "mean_absolute_difference_as_percent_of_the_mean_size": 2.1, "mean_absolute_difference_in_changes_between_members_as_percent_of_their_mean_size": 11.5}}}]}